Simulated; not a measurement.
{"formula": "Sr3GeO", "space_group": "Imma", "property": "refractive index and optical absorption", "method": {"name": "r²SCAN+rVV10 by independent particles, moved to HSE06's gap, without excitons, local fields, phonons or spin–orbit coupling", "program": "dft", "known_error": "In our tests on 54 crystals with direct gaps over 1.2 eV, it missed the refractive index measured below the gap by 3% on average, while Abbe numbers were about a quarter too high, and absorption near the edge was often only half the measured."}, "notes": ["The remaining notes are on the crystal's structure and ground state.", "A measured crystal that otherwise matches it is reported with a distortion to a lower symmetry, which the calculated one lacks."], "caution": "The crystal's structure or ground state is in some doubt; see the notes after the results.", "structure": {"cell": {"a": 7.086, "b": 10.046, "c": 7.129}, "sites": [["Sr", "4e", 0, 0.25, 0.061], ["Sr", "8g", 0.25, 0.5316, 0.25], ["Ge", "4e", 0, 0.25, 0.5044], ["O", "4a", 0, 0, 0]], "relaxed_in": "r²SCAN+rVV10", "starting_structure": "a guess, made by putting other elements into another crystal's structure, and relaxing or resizing it with learned potentials"}, "values": {"refractive_index_at_long_wavelengths": 3.46, "electronic_permittivity": 11.9, "refractive_index_at_589_nm": 3.42, "refractive_index_at_589_nm_by_polarisation": {"along a": 3.38, "along b": 3.45, "along c": 3.43}, "birefringence_at_long_wavelengths": 0.098, "birefringence_at_589_nm": 0.069, "abbe_number": null, "onset_of_direct_absorption_at_1_per_μm_eV": 0.65, "onset_above_band_gap_eV": 0.06, "onset_of_direct_absorption_at_10_per_μm_eV": 1.3, "direct_absorption_at_589_nm_per_μm": 26, "efficiency_of_an_ideal_solar_cell_0.5_μm_thick_by_direct_absorption_percent": 17.9}, "ground_state": {"method": "r²SCAN+rVV10", "program": "dft", "energy_above_hull_meV_per_atom": 0, "magnetic_order": "none"}, "notes_on_the_results": {"notes": ["Every transition is moved up by 0.18 eV, which makes the least direct gap 0.59 eV, as in HSE06. That is also its band gap.", "The transition across r²SCAN+rVV10's least direct gap, at Γ, is allowed: its Kane energy 2|p|²/m is 2.14 eV, as a mean over polarisations (4.3 along a, 0.00 along b and 2.1 along c). That is summed over the 2 transitions within about 0.03 eV of the lowest. Another strong transition lies only 0.10 eV higher, and isn't counted.", "The polarisations' onsets lie close together: their spread, from where one reaches 1 per μm to where all do, is 0.04 eV.", "Up to 8 eV, the mean ε₂, smoothed, has a peak of 13 at 3.5 eV.", "Light of 589 nm lies above the direct gap, so the index there is the real part of a complex one, which we haven't tested and which can change fast with the wavelength. The mean index doesn't rise from 656 nm to 486, where it is 3.50 and 3.46, so it has no Abbe number.", "Sunlight (AM1.5G) offers 63.0 mA/cm² above the band gap of 0.59 eV, of which a film 500 nm thick on a mirror, with no reflection at its front, absorbs 61.2. With only the radiative loss of a perfect absorber with that gap, a film's efficiency would be 17.9%.", "The onsets share the error of HSE06's gap. In our tests on 27 semiconductors to which it gave under 1 eV, HSE06 missed the measured gap by 0.2 eV on average.", "The remaining notes are on the crystal's structure and ground state.", "In r²SCAN+rVV10, a gap as narrow as this crystal's is often half the real one, or less."]}, "run_times": {"this_property": ["HSE06 single point (10 atoms, 4×4×4 k-mesh): 13 s on 16 vCPUs (AMD EPYC).", "r²SCAN+rVV10 single point with independent-particle optics, 2 runs (10 atoms, 5×5×5 k-mesh): 17 s (1 k-point for the optics, 44 empty bands) and 6.8 min (77 empty bands) on 4 vCPUs (AMD EPYC).", "Together these used 32 vCPU-minutes."]}}